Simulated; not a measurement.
{"formula": "CrSbS4", "space_group": "C2/m", "property": "effective masses", "method": {"name": "r²SCAN+rVV10 without spin–orbit coupling or phonons, as the bare bands' conductivity masses, averaged over each edge's carriers at 300 K", "program": "The DFT code and BoltzTraP2 26.3.1", "known_error": "We have no test on magnets, whose masses depend strongly on the functional."}, "notes": ["The layers lie in the bc plane.", "A carrier's mass is the harmonic mean over directions.", "The distance to the next band is the least at one k-point, among the states within 0.1 eV of the edge.", "The moments are held in their order, which a real crystal may have lost at 300 K. Another order, even of nearly the same energy, can halve or double a heavy mass.", "The remaining notes are on the crystal's structure and ground state.", "Without a U, the gap in r²SCAN+rVV10 of a compound with moments on an open d shell can be several times too narrow.", "r²SCAN+rVV10 can choose the wrong magnetic order, or give one to a crystal that really has none."], "caution": "Some of these results are doubtful; see the notes after them.", "structure": {"cell": {"a": 11.88, "b": 3.547, "c": 6.092, "beta": 99.84}, "sites": [["Cr", "2a", 0, 0, 0], ["Sb", "2d", 0, 0.5, 0.5], ["S", "4i", 0.1228, 0, 0.3585], ["S", "4i", 0.3854, 0, 0.1198]], "relaxed_in": "r²SCAN+rVV10", "starting_structure": "a calculated one from the Alexandria database"}, "values": {"electron_mass_mₑ": 1.5, "electron_masses_by_direction_mₑ": {"along b": 0.92, "at 2° from c": 1.3, "at 2° from the normal to the bc plane": 10}, "electron_mass_within_layers_mₑ": 1.1, "electron_density_of_states_mass_mₑ": 2.9, "effective_density_of_conduction_states_at_300_K_per_cm3": 1.2e+20, "distance_to_the_next_conduction_band_of_its_spin_eV": 0.92, "hole_mass_mₑ": 1.3, "hole_masses_by_direction_mₑ": {"along a": 0.52, "along b": 2.8, "normal to the ab plane": 9.4}, "hole_mass_within_layers_mₑ": 3.8, "hole_density_of_states_mass_mₑ": 2.7, "effective_density_of_valence_states_at_300_K_per_cm3": 1.1e+20, "distance_to_the_next_valence_band_of_its_spin_eV": 0.04}, "ground_state": {"method": "r²SCAN+rVV10", "program": "dft", "energy_above_hull_meV_per_atom": 19, "magnetic_order": "antiferromagnetic"}, "notes_on_the_results": {"notes": ["The real crystal may be a metal, without these band edges.", "The magnetic cell is twice as large as the crystal's primitive cell. That folds the bands, so the next band can be the same one, brought from another wavevector."]}, "run_times": {"this_property": ["r²SCAN+rVV10 single point with band energies, 6 runs (12 atoms, 192 k-points, spin-polarised): from 11 s (bands at 1 k-point) to 23 s (bands at 320 k-points) on 16 vCPUs (AMD EPYC), summing to 1.9 min.", "BoltzTraP2, band interpolation and Boltzmann transport (12 atoms, 12 bands, 596 irreducible k-points): 8 s on 4 vCPUs (Intel Xeon).", "Together these used 30 vCPU-minutes."]}}